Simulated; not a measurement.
{"formula": "Mg6Pt2Ag", "space_group": "P-3m1", "property": "orbital make-up of the electronic states", "method": {"name": "r²SCAN, with Löwdin's projections of the states", "program": "our DFT code", "known_error": "In our tests on 61 crystals, our DFT code and VASP agreed within 0.05 eV on a centre and 1 point on a share nine times in ten, but another choice of orbitals often changes a share by 10 to 60% of itself, and typically moves a centre by 0.1 eV, or by 0.3 for an early metal's d and 0.7 for a metal's p."}, "notes": ["Our DFT code projects the states on free atoms' orbitals, made orthogonal by Löwdin's method, and our own script averages over energy, so counts and shares are approximate.", "A shell's centre is the mean energy of the middle 80% of its filled states, over all its element's atoms, and its marks are the means around their 10% and 90% points. Its count includes its share of the bonds, so a formally empty shell has one too.", "Energies are from the Fermi level, and states are counted down to −12 eV. A shell may have gaps between its marks, so its centre is a mean and needn't be a level. Weight in a distant band can pull a mark far out, and the centre too.", "Densities of states are of both spins, and are converged to about 5%, except beside narrow peaks and in dips. Those at the Fermi level are averaged over about 0.1 eV, so beside a steep edge they take in its tail.", "These states are calculated without spin–orbit coupling, which would split Pt 5d."], "caution": "Some of these results are doubtful; see the notes after them.", "values": {"filled_shells": {"Pt 5d": {"electrons_per_atom": 9.5, "centre_eV": -3.26, "lower_mark_eV": -4.2, "upper_mark_eV": -2.3}, "Ag 4d": {"electrons_per_atom": 9.9, "centre_eV": -5.66, "lower_mark_eV": -6.0, "upper_mark_eV": -4.7}}, "states_at_the_fermi_level_per_eV_per_atom": 0.35, "mean_states_per_eV_per_atom_in_ranges_from_the_fermi_level": {"−1.5 to 0 eV": 0.33, "−0.3 to 0 eV": 0.36, "0 to 0.3 eV": 0.32, "0 to 1.5 eV": 0.27}, "shares_at_the_fermi_level_percent": {"Pt 5d": 12, "Ag 4d": 1, "the rest": 87}, "states_at_the_fermi_level_per_eV_per_atom_of_its_element": {"Pt 5d": 0.18, "Ag 4d": 0.037}}, "structure": {"cell": {"a": 4.606, "c": 8.607}, "sites": [["Mg", "2c", 0, 0, 0.306], ["Mg", "2d", "1/3", "2/3", 0.0961], ["Mg", "2d", "1/3", "2/3", 0.437], ["Pt", "2d", "1/3", "2/3", 0.7539], ["Ag", "1a", 0, 0, 0]], "relaxed_in": "r²SCAN", "starting_structure": "a calculated one from the Alexandria database"}, "ground_state": {"method": "r²SCAN", "program": "our DFT code", "energy_above_hull_meV_per_atom": 67, "magnetic_order": "none"}, "notes_on_the_results": {"notes": ["Within 1.5 eV of the Fermi level the density of states, per eV and atom and averaged over about 0.1 eV, is highest (0.39) at −0.65 eV. Within 1.5 eV of the Fermi level it is lowest (0.22) at +0.75 eV.", "The rest of the states lies in shells that aren't named, such as most elements' outer s, or in no orbital, as between the atoms. At the Fermi level it is so large that the named shells are a poor description. Most metals' empty p shells aren't projected on, so their neighbours' counts and shares take in part of that weight."]}, "run_times": {"this_property": ["Our DFT code, r²SCAN single point with density of states (9 atoms, 324 k-points, 2,312-point k-mesh for the density of states): 13 s on 16 vCPUs (AMD EPYC)."]}}